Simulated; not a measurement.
{"formula": "FeSe2", "space_group": "Pnnm", "property": "relaxed structure and ground state", "method": {"name": "LAK", "program": "VASP 6.6.1", "in_general": "The crystal is relaxed with density functional theory in VASP, a plane-wave PAW code, using LAK, a meta-GGA functional, with spin. DFT starts from a learned potential's guess (PET-MAD or PET-OMat) where that lies near the starting structure, and from the starting structure too where the guess goes far. A few collinear magnetic orders are tried wherever a moment survives, and the relaxation keeps the starting symmetry unless such an order lowers it. All this is at 0 K, for perfectly ordered crystals, without zero-point energy, spin–orbit coupling, a Hubbard U or long-range dispersion forces. VASP gives the energies, forces and stresses, and our own optimiser moves the atoms and the cell, with the stress corrected for the finite cutoff.", "caveats": ["The ground state's runs didn't search the filling of the open d or f shell, so a state of lower energy, perhaps with a gap, may have been missed."]}, "structure": {"cell": {"a": 5.206, "b": 6.289, "c": 3.94}, "sites": [["Fe", "2a", 0, 0, 0], ["Se", "4g", 0.1828, 0.3802, 0]], "relaxed_in": "LAK", "starting_structure": "a measured one from the Crystallography Open Database", "before_relaxation": {"space_group": "Pnnm", "cell": {"a": 4.788, "b": 5.778, "c": 3.582}, "sites": [["Fe", "2a", 0, 0, 0], ["Se", "4g", 0.2148, 0.3692, 0]]}}, "values": {"volume_Å3_per_atom": 21.5, "density_g_per_cm3": 5.5, "formation_energy_eV_per_atom": -0.242, "band_gap_eV": 0.0, "magnetic_order": "antiferromagnetic", "net_spin_moment_μB_per_formula_unit": 0.0, "largest_atomic_spin_moment_μB": 3.45}, "measured": ["Measured at 198 K: a = 4.788 Å, b = 5.778 Å and c = 3.582 Å (Lavina et al., Crystals, 2018; COD 9017436). The relaxed volume is 30.2% larger. In the measured cell, the relaxed fractional coordinates put every atom within 0.17 Å of its measured place. One Fe atom's nearest neighbours in the measured crystal include Se at 2.38 Å, and in the relaxed one those two lie 2.68 Å apart."], "notes_on_the_results": {"notes": ["Relaxed FeSe₂: space group Pnnm, 6 atoms in the primitive cell, 21.50 Å³ per atom, 5.50 g/cm³", "Neighbours: Fe has 6 Se (2 at 2.57 and 4 at 2.68 Å) [FeSe₆ octahedron, angles 85 to 95°]. Se has 1 Se at 2.43 Å and 3 Fe (1 at 2.57 and 2 at 2.68 Å). The shortest Fe–Fe distance is 3.94 Å.", "Formation energy: −0.242 eV per atom, from ferromagnetic bcc Fe (space group Im-3m) and trigonal Se (space group P3_121).", "Magnetism: antiferromagnetic, with no net moment. Spins are parallel out to 3.94 Å, and opposed in all of the Fe–Fe pairs at 4.53 Å and in none at 5.21 Å. The spins form alternating (010) layers, 3.1 Å apart. The moments within atomic spheres, whose radii are about 0.4 of each atom's shortest bond and so grow with it, are Fe ±3.45, Se ±0.04 μB.", "This is the lowest state found from 17 collinear starts. On one structure close to the final one, rougher runs with fewer k-points give the states these energies in meV per Fe, by the share of Fe–Fe pairs that are opposed: this order (none at 3.94 Å, all at 4.53 Å and none at 5.21 Å), −181; all at 3.94 Å, half at 4.53 Å and all at 5.21 Å, −124; all at 3.94 Å, half at 4.53 Å and none at 5.21 Å, −118; none at 3.94 Å, half at 4.53 Å and all at 5.21 Å, −94; parallel, 0. With each relaxed and with the full k-points, this state lies 172 meV per Fe below parallel spins. The list leaves out further states, from −107 up.", "Band gap (LAK): none, as the valence and conduction bands overlap, by at least 0.24 eV. The density of states at the Fermi level, averaged over about 0.1 eV, is 0.06 per eV per atom."]}, "run_times": {"this_calculation": ["VASP, LAK single point, 20 runs: from 45 s (6 atoms, 54 k-points, light settings) to 3.3 h (12 atoms, 144 k-points, spin-polarised, light settings) on 4 vCPUs, summing to 6.1 h.", "VASP, LAK single point, 7 runs (spin-polarised): from 3.8 min (6 atoms, 320 k-points) to 73 min (12 atoms, 144 k-points, light settings) on 16 vCPUs, summing to 1.7 h.", "The learned potential PET-OMat, finite-difference Hessian to precondition DFT's relaxation, 5 runs (6 atoms): 7 to 13 s each on 4 vCPUs (AMD EPYC), summing to 50 s.", "VASP, LAK relaxation, 5 runs (6 atoms): from 3.8 min (200 k-points, 3 steps) to 20 min (160 k-points, spin-polarised, 6 steps) on 16 vCPUs, summing to 52 min.", "VASP, LAK single point with band energies (6 atoms, 360 k-points, bands at 1,132 k-points, spin-polarised): 38 min on 16 vCPUs (AMD EPYC).", "Together these used 76 vCPU-hours."]}}